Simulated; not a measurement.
{"film": "Al3Ti", "face": "Al₃Ti(110)", "precursor": "TiCpCl3", "co_reactants": ["AlH(CH3)2"], "abbreviations": {"CpH": "cyclopentadiene, C5H6", "Cp": "cyclopentadienyl, C5H5"}, "about": "A calculated cycle of thermal atomic layer deposition (ALD), in growth on one face of the film itself, so it says nothing of nucleation on another material. Its values are calculated, and use a measurement only where they say so. The precursor and the process may never have been tried, and volatility wasn't calculated. * marks an adsorbed species, (g) a gas and (s) a solid. Formulas show which atoms are joined, and no multiple bonds.", "caveat": "In rev-vdW-DF2's tests of this slab with Cl, CO and an adatom, a finer k-mesh than the energies' moved an energy of adsorption by up to 0.03 eV (1.9%), a wider cell (where the site was the same) by 0.007 eV (0.5%), and more held layers by 0.07 eV (4.5%), where the percentages are of those energies' mean size.", "series": ["Thermal ALD on Al₃Ti(110) with AlH(CH3)2, in which the metal's precursor changes", "Thermal ALD on Al₃Ti(110) from TiCpCl3, in which the co-reactant changes", "Thermal ALD from TiCpCl3 and AlH(CH3)2, in which the film or its face changes"], "conditions": "TiCpCl3 at 10 Pa for 2 s, then AlH(CH3)2 at 100 Pa for 10 s, each followed by 5 s in vacuum. Single AlH(CH3)2 units are in equilibrium with larger molecules, which are taken to land as such units with no barrier.", "method": {"slab": "The slab was cut from the crystal at rev-vdW-DF2's lattice (a = 3.833, c = 8.610 Å), and is 8.1 Å thick, with its lowest 57% of atoms held and Al outermost. In rev-vdW-DF2 it had the lowest surface energy of 23 endings of 9 low-index faces that aren't polar, each in its smallest cell, at chemical potentials midway between those of the film's equilibria with its two neighbouring solids.", "dft": "Plane-wave PAW DFT in our DFT code. Each adsorbed fragment and each step was calculated alone on a slab about 11 to 14 Å wide. Learned potentials proposed poses and paths, and rev-vdW-DF2 gave the structures and the adsorbates' harmonic vibrations. r²SCAN+rVV10, optB88-vdW and RPBE are single points on those. optB88-vdW is close kin to rev-vdW-DF2, so their agreement shows little. RPBE has no dispersion, and can leave a molecule unbound on those structures, which acts as a false barrier to its landing, so its kinetics means little for bulky precursors.", "network": "The steps were listed by rule: the loss of each ligand, the scissions of small fragments, chosen transfers of H and of ligands, and the ways to volatile products. A step outside that list may be faster. A metal complex or silane that any of our cycles doses is taken only in the pose in which it lands, even where a step makes it on the face. Some have a form that is lower by 0.2 to about 2 eV, so such a step can be far too slow. A larger ligand breaks down only by the one or two routes that a rough search with the learned potential PET-MAD found easiest, and takes H in one order. That choice matters: for one Ru precursor, adding other cycles' carbon fragments cut the growth 7 to 600 times, and the precursor's own deposition thousands of times. The co-reactant by itself runs on all this cycle's steps, which depend on the precursor's ligands, so its own deposit, and whether growth counts as self-limited, can differ greatly between cycles on one face.", "rates": "Harmonic transition-state theory, on the adsorbates' own modes less a saddle's lowest, with those under 50 cm⁻¹ raised to that, and ideal gases with their full entropy. There's no tunnelling, and equivalent paths count once. Diffusion and a molecule's landing in its adsorbed state are assumed to have no barrier. An atom joins or leaves a solid, with no barrier, as a bare adatom. On a flat face a lone one usually lies well above the solid, so the last ligand may leave more easily at a real step or island. A metal atom can also do so with one of the face's O, as at a kink, and in a further run with one halogen. Either can give etching, which may or may not be real. Where DFT's layers of a compound film's own elements, or of Al or Zn, gather into islands, atoms also pass straight between those and the solids, which can speed etching as well as growth, though a step's values are a lone adatom's. Other atoms first have to leave theirs.", "simulation": "Our own mean-field rate equations, with 15 sites a nm² and nothing fitted to measurements, ran from the clean face for up to 100 cycles. Residues can go on building up for thousands, so even a growth that isn't marked as still changing may later fall, or stop. By-products never return, one with a metal, Si or B but no C or H leaves no faster than its vapour pressure in that functional allows (where it isn't also a reactant, and the calculated solids and 100 Pa of O2 can make it up; RPBE's is often many powers of ten above the others', and can give false etching), and the face keeps its structure. In a cycle, residues stay on top and block the face, and a solid that their chemical potentials favour is only noted. The precursor was also run by itself, on the steps that all its cycles on this face share, and once more with its metal's carbides, nitrides, oxides and phosphides free to grow and one atomic layer of the film within reach. Any carbon of its own can also become graphite, with no barrier, in a third such run, and in no other. In those three its own O, and its N except on a nitride, are crowded as its other fragments are. No other solid has a surface of its own, so the model can miss the growth of an oxide that ends a real window. The cycles ended sooner only where they repeated exactly, or were very slow to integrate. Any others are marked as still changing if their deposit varied by over 5% plus 0.005 atoms a nm² in the last 30, unless they swing. A swing's mean can depend on the time steps. The metal and each calculated compound of the film's two elements can grow, with no barrier to nucleation or to mixing, though a bare metal atom reaches a compound only through its pure solid, and one atomic layer of the earlier film can react in each cycle, or in the whole of a reactant's run by itself. Many windows rest on that depth. Bare foreign adatoms that are under 1e-20 a site name no solid, unless the face also holds islands of them, or bare carbon chains.", "crowding": "A fragment's binding weakens as in DFT's layers of it, or of one with the same two or more atoms other than H, and steeply beyond the densest, which a small cell can make too sharp for a large ligand. Any other, and NH3, is raised by the layer's spreading pressure times its van der Waals footprint, and if it's volatile by at most its binding. Any attraction in DFT's layers is left out, unless single atoms gather into islands. A gas with a calculated vapour pressure counts as volatile above 1e-4 Pa, a sharp switch that can itself start or stop the growth. Only this cycle's own layers lend their curves, so another cycle on this face may crowd the same fragment differently. A molecule that may lie on top of the layer takes almost no room, so one that evaporates slowly can pile up past a layer. A metal complex's saddle is raised as its reactants are, and any other by the mean of its two sides. There are no hydrogen bonds between unlike species, so NH3 and H2O are hindered too much. In 5678 of our rev-vdW-DF2 calculations of a fragment or a saddle in a layer of another, made after this rule was chosen, the mean rise was 0.52 eV, and 0.80 eV by this rule, whose mean error was 0.50 eV (77% of the rises' mean size). 40% of those layers were of O, CO, Cl or F, and 75% on pure metals. A full layer can jam, since a step's products need their whole size in it, which can give a false lack of growth. Growth can be very sensitive to those sizes: making one residue 7% smaller cut one cycle's a hundredfold, and giving fragments that differ only in H their own sizes, in place of one, moved some onsets by over 200 K, in several functionals alike. The model also assumes that H crowds only H, that bare metal atoms crowd only each other, that a co-reactant's own O, N, halogen, Si, B, Al or Zn species crowd only each other (but for O beside a halide or oxide precursor), and that all the rest crowd each other. In DFT's layers those groups do crowd each other. The assumption stands in for a real layer's defects and for reactions on top of it, so the groups' amounts can add up to more than a real face holds. One further run has a single group. Where a layer was calculated in two cells, and its lone fragment binds more strongly in the wider one than in the narrower, that gain is left out, as is any smaller repulsion."}, "checks_against_measurements": ["This model missed our pass mark against published processes (70% of each outcome right, and temperatures within 50 K, better than guessing their median and 75% in order). So did an earlier version, whose cases guided its changes. It ran at its own doses, on flat faces, and is fitted to no case, but wasn't built blind to any. Growth counted, self-limited or not, at any temperature that the paper tried, unless one foreign solid stayed favoured. The figures are rev-vdW-DF2's. Its new cases are too few for a pass. Of 6 processes that grew the metal, it grew it in 3, but all of those are just old cases with one more dose. In 6 that grew an oxide or a nitride, it grew no metal, but nothing else either. For 7 precursors, its temperatures of decomposition were a mean 219 K from the published ones (42% of the absolute temperature; +162 K with its sign), or 120 K (23%; +40 K) if their carbon can become graphite, against 85 K for guessing their median. Many of the published ones are only upper bounds, and one is disputed. On the old cases, which are no test of the changes, it grew the metal in 19 of the 24 that did (RPBE in 4, and rev-vdW-DF2 in 2 if every adsorbate crowds every other), and wrongly in 3 of the 11 that didn't. It was off by 78 K (16%; +58 K) in 18 lowest reported temperatures of growth, against 47 K for guessing, and by 267 K (50%; +255 K) in 8 of decomposition, or 126 K (24%; +37 K) with graphite, against 86 K. Temperatures outside 50 to 650 °C count as those ends, and without graphite 9 of the 15 precursors didn't decompose below 650 °C. Most of the processes that grew the metal burn the ligands of Ru, Rh or Ir, and none confirms the model's growth from a chloride, or of a silicide or an aluminide.", "Against the tabulated enthalpies of 26 whole reactions of 12 precursors (halides, carbonyls and RuO₄), for each molecule of precursor, the mean absolute error was 1.57 eV (47% of the mean size) in rev-vdW-DF2, 1.59 (47%) in r²SCAN+rVV10, 1.94 (57%) in optB88-vdW and 1.76 (52%) in RPBE. Every one was too far uphill in every method, so the methods' spread doesn't show this error. VASP repeated three of them in all but RPBE, and was a further 0.05 to 0.36 eV uphill (2% to 13% of the error). In rev-vdW-DF2, 93 differences between them of over 0.3 eV (5.1 on average) were 15% off, and 95% had the right sign. So rev-vdW-DF2 missed our pass mark (0.5 eV and 15%). For 3 that burn two precursors' ligands, the mean absolute error was 5.53 eV (8.9% of the mean size) in rev-vdW-DF2, 4.46 (7.1%) in r²SCAN+rVV10, 5.67 (9.1%) in optB88-vdW and 4.88 (7.8%) in RPBE. So rev-vdW-DF2 missed our pass mark (the same).", "Against 15 barriers of small molecules on Ru, Rh, Ir and NiAl, derived from measurements (three are those of functionals that match molecular beams, one of them RPBE), the mean absolute error was 0.41 eV (46% of the mean size) in rev-vdW-DF2, 0.50 (55%) in r²SCAN+rVV10, 0.35 (39%) in optB88-vdW and 0.16 (18%) in RPBE. On average rev-vdW-DF2 put the 7 from the gas 0.56 eV (77%) too low, the 5 splittings on the surface 0.29 eV (31%) too low and the 3 recombinations 0.28 eV (22%) too high. In rev-vdW-DF2, 29 differences between them of over 0.2 eV (0.87 on average) were 58% off, and 86% had the right sign. So rev-vdW-DF2 missed our pass mark (0.2 eV and 25%, with differences under 50% off and 85% right in sign). RPBE met it. Trends between faces are barely tested. No measured case had a halogen, a precursor or a large ligand, or was on Mo or a silicide.", "Against 9 binding energies of H, O and small molecules on Ru, Rh and Ir, derived from measurements, the mean absolute error was 0.33 eV (29% of the mean size) in rev-vdW-DF2, 0.49 (43%) in r²SCAN+rVV10, 0.33 (29%) in optB88-vdW and 0.29 (25%) in RPBE. In rev-vdW-DF2, all of them were too strong. RPBE's error is mostly that of NH₃ and two alkanes, which it binds too weakly or not at all. In rev-vdW-DF2, 7 differences between them of over 0.2 eV (0.61 on average) were 25% off, and 100% had the right sign. So rev-vdW-DF2 missed our pass mark (0.2 eV and 25%, with differences under 50% off and 85% right in sign). Trends between faces are barely tested. No measured case had a halogen, a precursor or a large ligand, or was on Mo or a compound."], "this_network": {"fragments": 79, "steps": {"with a saddle": 111, "with no saddle on their lowest proposed path": 6, "with an estimated top": 4, "dropped, since a fragment of theirs falls apart by itself": 2}, "layers": 13}, "how_steps_are_given": "Each functional's list is the reaction energy and the barrier (electronic, in eV), and log10 of the rate constant per second at 200, 300 and 400 °C. All are for the bare face, and count from reactants that lie apart, so crowding changes them. A rate is the constant times each reactant's coverage, and a landing's is for one site at its dose's pressure. The bonds and the prefactor are rev-vdW-DF2's, and the prefactor goes with the electronic barrier at 300 °C. The lists of fastest steps rank only scissions, chosen transfers and desorption, and not additions or most other reverse steps, which may be faster.", "cycle": {"simulation": "rev-vdW-DF2's at 400 °C", "outcome": "the cycles deposit an excess of the co-reactant's metal, with solid C favoured; the co-reactant by itself, from the clean face, goes on depositing its own metal", "route": "A closed route for one unit of film, which doesn't run at any useful rate. It's pieced together from the commonest steps in any of that simulation's cycles, with a preference for taking up a co-reactant and for ordinary by-products.", "net": {"reaction": "TiCpCl3(g) + 15 AlH(CH3)2(g) → Al3Ti(s) + AlCp(g) + 10 Al(CH3)3(g) + AlCl3(g) + 15/2 H2(g)", "electronic energy, and free energy at 200, 300 and 400 °C with each gas at 1 bar, in eV": {"rev-vdW-DF2": [-5.8, -6.14, -6.27, -6.38], "r²SCAN+rVV10": [-6.28, -6.62, -6.74, -6.86], "optB88-vdW": [-5.14, -5.48, -5.61, -5.73], "RPBE": [-5.51, -5.86, -5.98, -6.1]}, "agreement": "The functionals agree on the sign at 300 °C, where they differ by up to 1.13 eV, or 18% of its mean size.", "by_other_methods": {"about": "Enthalpy at 298 K, partly from measurement. The gases and the solid's free atoms are in each method, in Gaussians, with rev-vdW-DF2's vibrations. The atoms condense by their elements' measured enthalpies of sublimation (CRC Handbook, 2000), and a compound forms from its elements in rev-vdW-DF2. It has no spin–orbit coupling, whose lowering of a heavy atom would put deposition further downhill. No rate or simulation uses it. Against the tabulated enthalpies of 12 reductions of gaseous halides and oxides by H₂, the mean absolute error was 0.46 eV (20% of the mean size) in ωB97M-V, 0.55 (23%) in ωB97M(2) and 0.35 (15%) in CCSD(T). So ωB97M-V missed our pass mark (0.5 eV and 15%). On the 26 reactions by which the slabs' methods were checked, the mean absolute error was 0.72 eV (21% of the mean size) in ωB97M-V, 0.85 (25%) in ωB97M(2) and 0.32 (9.4%) in CCSD(T). On the 3 that burn ligands, the mean absolute error was 1.68 eV (2.7% of the mean size) in ωB97M-V, 1.68 (2.7%) in ωB97M(2) and 0.32 (2.1%) in CCSD(T) (on the 1 that gave a value). No scored case had Rh or Ir.", "enthalpy_at_25_°C_eV": {"CCSD(T)": -5.98, "ωB97M-V": -6.36, "ωB97M(2)": -5.82}}}, "doses": [{"dose": "TiCpCl3", "sum": "TiCpCl3(g) + 5 Al* → Al3Ti(s) + AlCp(g) + AlCl3(g)", "steps": [{"step": "TiCpCl3(g) → TiCpCl3*", "rev-vdW-DF2": [-0.92, 0.0, 3.7, 3.7, 3.7], "r²SCAN+rVV10": [-1.12, 0.0, 3.7, 3.7, 3.7], "optB88-vdW": [-1.07, 0.0, 3.7, 3.7, 3.7], "RPBE": [-0.1, 0.0, 0.4, 0.4, 0.5]}, {"step": "TiCpCl3* → TiCpCl2* + Cl*", "rev-vdW-DF2": [-0.87, 8.9, 9.5, 9.9], "r²SCAN+rVV10": [-0.87, 0.4, 7.8, 8.6, 9.1], "optB88-vdW": [-0.75, 9.0, 9.5, 9.9], "RPBE": [-0.43, 0.58, 5.9, 7.0, 7.7], "bonds_at_the_saddle": "Ti–Cl 3.10 Å", "log10_prefactor": 12.1}, {"step": "TiCpCl2* → TiCl2* + (Cp)*", "note": "Its top is the highest of several saddles.", "rev-vdW-DF2": [0.8, 1.39, -0.5, 2.1, 3.8], "r²SCAN+rVV10": [0.93, 1.55, -2.1, 0.7, 2.7], "optB88-vdW": [0.78, 1.34, 0.1, 2.6, 4.3], "RPBE": [0.69, 1.27, 0.8, 3.1, 4.7], "bonds_at_the_saddle": "Ti–C 3.95 Å", "log10_prefactor": 14.3}, {"step": "Al* + (Cp)* → Al(Cp)*", "rev-vdW-DF2": [-0.42, 0.37, 8.6, 9.3, 9.7], "r²SCAN+rVV10": [-0.59, 0.39, 8.4, 9.1, 9.6], "optB88-vdW": [-0.38, 0.39, 8.4, 9.1, 9.6], "RPBE": [-0.54, 0.38, 8.5, 9.2, 9.7], "bonds_at_the_saddle": "Al–C 2.56 Å", "log10_prefactor": 12.5}, {"step": "Al(Cp)* → AlCp(g)", "rev-vdW-DF2": [1.94, 1.94, -3.7, -0.3, 2.1], "r²SCAN+rVV10": [2.32, 2.32, -7.8, -3.7, -0.8], "optB88-vdW": [1.86, 1.86, -2.8, 0.4, 2.7], "RPBE": [1.3, 1.3, 3.1, 5.3, 6.8], "log10_prefactor": 16.7}, {"step": "TiCl2* → TiCl* + Cl*", "rev-vdW-DF2": [0.64, 0.84, 4.1, 5.6, 6.7], "r²SCAN+rVV10": [0.57, 0.79, 4.5, 6.0, 7.0], "optB88-vdW": [0.64, 0.84, 4.1, 5.6, 6.7], "RPBE": [0.4, 0.66, 5.9, 7.2, 8.0], "bonds_at_the_saddle": "Ti–Cl 3.15 Å", "log10_prefactor": 13.0}, {"step": "TiCl* → Ti* + Cl*", "rev-vdW-DF2": [0.92, 0.99, 1.9, 3.7, 5.0], "r²SCAN+rVV10": [1.03, 1.12, 0.5, 2.6, 4.0], "optB88-vdW": [0.92, 0.97, 2.1, 3.9, 5.2], "RPBE": [1.07, 1.11, 0.6, 2.7, 4.1], "bonds_at_the_saddle": "Ti–Cl 3.93 Å", "log10_prefactor": 12.4}, {"step": "Al* + Cl* → AlCl*", "rev-vdW-DF2": [-0.28, 0.4, 8.4, 9.2, 9.7], "r²SCAN+rVV10": [-0.35, 0.49, 7.5, 8.4, 9.0], "optB88-vdW": [-0.28, 0.39, 8.5, 9.2, 9.7], "RPBE": [-0.33, 0.39, 8.5, 9.2, 9.7], "bonds_at_the_saddle": "Al–Cl 2.77 Å", "log10_prefactor": 12.7}, {"step": "AlCl* + Cl* → AlCl2*", "rev-vdW-DF2": [-0.34, 0.02, 12.2, 12.2, 12.2], "r²SCAN+rVV10": [-0.35, 0.05, 11.9, 12.0, 12.0], "optB88-vdW": [-0.34, 0.02, 12.2, 12.2, 12.3], "RPBE": [-0.27, 0.07, 11.7, 11.8, 11.9], "bonds_at_the_saddle": "Al–Cl 3.19 Å", "log10_prefactor": 12.4}, {"step": "AlCl2* + Cl* → AlCl3*", "rev-vdW-DF2": [-0.2, 0.04, 11.8, 11.9, 11.9], "r²SCAN+rVV10": [-0.23, 0.05, 11.6, 11.7, 11.8], "optB88-vdW": [-0.22, 0.03, 11.8, 11.9, 11.9], "RPBE": [-0.14, 0.11, 11.0, 11.2, 11.4], "bonds_at_the_saddle": "Al–Cl 3.10 Å", "log10_prefactor": 12.2}, {"step": "AlCl3* → AlCl3(g)", "rev-vdW-DF2": [2.06, 2.06, -4.8, -1.2, 1.4], "r²SCAN+rVV10": [2.14, 2.14, -5.7, -1.9, 0.8], "optB88-vdW": [2.05, 2.05, -4.6, -1.0, 1.5], "RPBE": [1.22, 1.22, 4.2, 6.3, 7.7], "log10_prefactor": 17.0}, {"step": "Ti* → Ti(s)", "reaction_energy_eV": {"rev-vdW-DF2": -0.8, "r²SCAN+rVV10": -0.58, "optB88-vdW": -0.79, "RPBE": -0.67}}, {"step": "1/3 Ti(s) + Al* → 1/3 Al3Ti(s)", "times": "3", "reaction_energy_eV": {"rev-vdW-DF2": -0.56, "r²SCAN+rVV10": -0.66, "optB88-vdW": -0.54, "RPBE": -0.55}}]}, {"dose": "AlH(CH3)2", "sum": "15 AlH(CH3)2(g) → 10 Al(CH3)3(g) + 5 Al* + 15/2 H2(g)", "steps": [{"step": "AlH(CH3)2(g) → AlH(CH3)2*", "times": "15", "rev-vdW-DF2": [-1.48, 0.0, 3.7, 4.8, 4.9], "r²SCAN+rVV10": [-1.7, 0.0, 2.7, 4.1, 4.8], "optB88-vdW": [-1.43, 0.0, 3.6, 4.7, 4.9], "RPBE": [-0.81, 0.0, 4.6, 5.0, 4.9]}, {"step": "AlH(CH3)2* → Al(CH3)2* + H*", "times": "10", "rev-vdW-DF2": [0.01, 0.39, 10.0, 10.6, 11.1], "r²SCAN+rVV10": [0.07, 0.47, 9.0, 9.8, 10.4], "optB88-vdW": [0.02, 0.39, 10.0, 10.6, 11.1], "RPBE": [0.05, 0.39, 10.0, 10.6, 11.1], "bonds_at_the_saddle": "Al–H 2.33 Å", "log10_prefactor": 14.0}, {"step": "AlH(CH3)2* → AlH(CH3)* + CH3*", "times": "5", "note": "Its lowest proposed path had no saddle. Any further barrier is the height of a pose on that path over the lowest one.", "rev-vdW-DF2": [0.04, 0.04, 12.8, 12.9, 13.0], "r²SCAN+rVV10": [0.12, 0.12, 12.8, 12.9, 13.0], "optB88-vdW": [0.02, 0.02, 12.8, 12.9, 13.0], "RPBE": [-0.09, 0.0, 12.8, 12.9, 13.0], "log10_prefactor": 13.3}, {"step": "AlH(CH3)* → AlH* + CH3*", "times": "5", "rev-vdW-DF2": [0.53, 0.55, 6.9, 7.9, 8.6], "r²SCAN+rVV10": [0.63, 0.63, 6.6, 7.6, 8.4], "optB88-vdW": [0.52, 0.56, 6.8, 7.9, 8.6], "RPBE": [0.55, 0.61, 6.3, 7.4, 8.2], "bonds_at_the_saddle": "Al–C 2.07 Å", "log10_prefactor": 12.8}, {"step": "Al(CH3)2* + CH3* → Al(CH3)3*", "times": "10", "note": "Its lowest proposed path had no saddle. Any further barrier is the height of a pose on that path over the lowest one. In DFT further bonds parted beyond its top.", "rev-vdW-DF2": [0.08, 0.08, 10.3, 10.6, 10.8], "r²SCAN+rVV10": [-0.03, 0.02, 11.2, 11.3, 11.3], "optB88-vdW": [0.13, 0.13, 9.8, 10.1, 10.4], "RPBE": [0.25, 0.25, 8.6, 9.1, 9.5], "log10_prefactor": 11.3}, {"step": "Al(CH3)3* → Al(CH3)3(g)", "times": "10", "rev-vdW-DF2": [0.94, 0.94, 8.8, 10.4, 11.5], "r²SCAN+rVV10": [1.12, 1.12, 6.9, 8.8, 10.1], "optB88-vdW": [0.89, 0.89, 9.4, 10.8, 11.9], "RPBE": [0.05, 0.05, 13.0, 13.1, 13.1], "log10_prefactor": 18.7}, {"step": "AlH* → Al* + H*", "times": "5", "rev-vdW-DF2": [0.04, 6.3, 7.5, 8.3], "r²SCAN+rVV10": [0.06, 0.77, 5.0, 6.4, 7.4], "optB88-vdW": [0.07, 0.64, 6.4, 7.5, 8.3], "RPBE": [0.09, 0.63, 6.5, 7.6, 8.4], "bonds_at_the_saddle": "Al–H 2.56 Å", "log10_prefactor": 13.2}, {"step": "2 H* → H2*", "times": "15/2", "note": "Its top is the highest of several saddles.", "rev-vdW-DF2": [0.25, 0.7, 6.2, 7.6, 8.6], "r²SCAN+rVV10": [0.32, 0.78, 5.4, 7.0, 8.1], "optB88-vdW": [0.21, 0.68, 6.4, 7.8, 8.8], "RPBE": [-0.02, 0.54, 7.9, 9.1, 9.9], "bonds_at_the_saddle": "H–H 0.78 Å", "log10_prefactor": 13.8}, {"step": "H2* → H2(g)", "times": "15/2", "rev-vdW-DF2": [0.05, 0.05, 11.3, 11.2, 11.1], "r²SCAN+rVV10": [0.05, 0.05, 11.3, 11.2, 11.2], "optB88-vdW": [0.06, 0.06, 11.1, 11.1, 11.0], "RPBE": [-0.01, 0.0, 11.9, 11.8, 11.6], "log10_prefactor": 11.7}]}]}, "competing_reactions": {"fastest_steps_of_each_reactant_and_ligand": {"TiCpCl3*": [{"step": "TiCpCl3* + Al(CH3)2* → TiCpCl2* + Al(CH3)2Cl*", "note": "In DFT further bonds parted beyond its top.", "rev-vdW-DF2": [-0.81, 0.0, 12.0, 11.8, 11.7], "r²SCAN+rVV10": [-0.77, 0.0, 11.4, 11.3, 11.3], "optB88-vdW": [-0.7, 0.0, 11.3, 11.2, 11.2], "RPBE": [-0.28, 0.6, 4.6, 5.7, 6.5], "bonds_at_the_saddle": "Ti–Cl 3.05 Å, Cl–Al 2.98 Å", "log10_prefactor": 11.8}, {"step": "TiCpCl3* + AlH(CH3)2* → TiCpCl2* + AlH(CH3)2Cl*", "rev-vdW-DF2": [-0.98, 0.03, 10.7, 10.8, 10.8], "r²SCAN+rVV10": [-0.99, 0.13, 9.7, 9.9, 10.0], "optB88-vdW": [-0.87, 0.15, 9.4, 9.7, 9.9], "RPBE": [-0.37, 0.86, 1.9, 3.4, 4.6], "bonds_at_the_saddle": "Ti–Cl 3.09 Å, Cl–Al 3.38 Å", "log10_prefactor": 11.0}, {"step": "TiCpCl3* → TiCpCl2* + Cl*", "values": "as above"}, {"step": "TiCpCl3* → TiCpCl3(g)", "rev-vdW-DF2": [0.92, 0.92, 7.6, 9.1, 10.2], "r²SCAN+rVV10": [1.12, 1.12, 5.5, 7.4, 8.7], "optB88-vdW": [1.07, 1.07, 6.1, 7.9, 9.1], "RPBE": [0.1, 0.1, 13.0, 13.1, 13.1], "log10_prefactor": 17.3}], "AlH(CH3)2*": [{"step": "AlH(CH3)2* → AlH(CH3)* + CH3*", "values": "as above"}, {"step": "TiCpCl3* + AlH(CH3)2* → TiCpCl2* + AlH(CH3)2Cl*", "values": "as above"}, {"step": "AlH(CH3)2* → Al(CH3)2* + H*", "values": "as above"}, {"step": "AlH(CH3)2* → AlH(CH3)2(g)", "rev-vdW-DF2": [1.48, 1.48, 2.8, 5.4, 7.2], "r²SCAN+rVV10": [1.7, 1.7, 0.5, 3.4, 5.5], "optB88-vdW": [1.43, 1.43, 3.4, 5.8, 7.6], "RPBE": [0.81, 0.81, 10.0, 11.3, 12.2], "log10_prefactor": 18.4}], "(Cp)*": [{"step": "(Cp)* → cyclo[CCHCHCHCH]* + H*", "rev-vdW-DF2": [0.5, 1.02, 3.6, 5.2, 6.3], "r²SCAN+rVV10": [0.49, 1.0, 3.8, 5.3, 6.4], "optB88-vdW": [0.48, 1.1, 2.7, 4.4, 5.6], "RPBE": [0.67, 1.22, 1.5, 3.4, 4.8], "bonds_at_the_saddle": "C–H 1.64 Å", "log10_prefactor": 14.1}], "CH3*": [{"step": "CH3* → CH2* + H*", "rev-vdW-DF2": [0.15, 0.98, 3.3, 4.8, 5.8], "r²SCAN+rVV10": [0.12, 0.95, 3.6, 5.0, 6.0], "optB88-vdW": [0.17, 1.08, 2.2, 3.9, 5.1], "RPBE": [0.5, 1.29, 0.0, 2.0, 3.5], "bonds_at_the_saddle": "C–H 1.68 Å", "log10_prefactor": 13.3}, {"step": "CH3* → CH3(g)", "rev-vdW-DF2": [1.94, 1.94, -4.3, -0.9, 1.4], "r²SCAN+rVV10": [1.76, 1.76, -2.4, 0.7, 2.8], "optB88-vdW": [1.95, 1.95, -4.4, -1.0, 1.3], "RPBE": [1.61, 1.61, -0.8, 2.0, 3.9], "log10_prefactor": 16.1}]}, "the_precursor_alone": {"about": "One dose and purge of the precursor on the clean face at 400 °C, in rev-vdW-DF2's simulation.", "gases_given_off_less_taken_up_per_nm2": {"H2(g)": 3.6, "TiCpCl3(g)": -3.5, "AlCl3(g)": 2.1, "TiCl4(g)": 0.91, "AlCp(g)": 0.51, "AlCl(g)": 0.49, "TiCl3(g)": 0.0071}, "left_on_each_nm2": {"CCC*": 1.8, "Ti(cyclo[CCHCHCHCH])*": 1.5, "C*": 0.23}, "one_of_its_routes": "Al3Ti(s) + TiCpCl3(g) → TiAl2(s) + Ti(cyclo[CCHCHCHCH])* + AlCl3(g) + 1/2 H2(g)", "steps": [{"step": "TiCpCl3(g) → TiCpCl3*", "values": "as above"}, {"step": "TiCpCl3* → TiCpCl2* + Cl*", "values": "as above"}, {"step": "TiCpCl2* → TiCpCl* + Cl*", "rev-vdW-DF2": [0.21, 0.3, 9.8, 10.3, 10.7], "r²SCAN+rVV10": [0.38, 0.38, 9.6, 10.1, 10.6], "optB88-vdW": [0.24, 0.31, 9.7, 10.3, 10.7], "RPBE": [0.15, 0.25, 10.3, 10.7, 11.1], "bonds_at_the_saddle": "Ti–Cl 3.31 Å", "log10_prefactor": 13.0}, {"step": "TiCpCl* → Ti(Cp)* + Cl*", "rev-vdW-DF2": [0.14, 0.38, 8.8, 9.6, 10.1], "r²SCAN+rVV10": [-0.07, 0.21, 10.7, 11.1, 11.3], "optB88-vdW": [0.13, 0.36, 9.0, 9.7, 10.2], "RPBE": [-0.11, 0.28, 10.0, 10.5, 10.9], "bonds_at_the_saddle": "Ti–Cl 3.29 Å", "log10_prefactor": 12.9}, {"step": "Ti(Cp)* → Ti(cyclo[CCHCHCHCH])* + H*", "rev-vdW-DF2": [0.64, 1.7, -4.1, -1.2, 0.8], "r²SCAN+rVV10": [0.74, 1.96, -6.8, -3.5, -1.1], "optB88-vdW": [0.63, 1.76, -4.7, -1.8, 0.3], "RPBE": [0.93, 1.9, -6.2, -3.0, -0.7], "bonds_at_the_saddle": "C–H 1.62 Å", "log10_prefactor": 13.7}, {"step": "2 H* → H2*", "times": "1/2", "values": "as above"}, {"step": "H2* → H2(g)", "times": "1/2", "values": "as above"}, {"step": "Al3Ti(s) → TiAl2(s) + Al*", "reaction_energy_eV": {"rev-vdW-DF2": 0.32, "r²SCAN+rVV10": 0.39, "RPBE": 0.32}}, {"step": "Al* + Cl* → AlCl*", "values": "as above"}, {"step": "AlCl* + Cl* → AlCl2*", "values": "as above"}, {"step": "AlCl2* + Cl* → AlCl3*", "values": "as above"}, {"step": "AlCl3* → AlCl3(g)", "values": "as above"}]}, "by_thermodynamics": {"about": "Each reactant's most favourable overall reaction by itself or with the film, whatever its rate, among the calculated solids and this network's gases, by rev-vdW-DF2's free energy at 300 °C.", "TiCpCl3": {"reaction": "4 Al3Ti(s) + TiCpCl3(g) → AlCl3(s) + 5 TiC(s) + 11 Al(s) + 5/2 H2(g)", "electronic energy, and free energy at 200, 300 and 400 °C with each gas at 1 bar, in eV": {"rev-vdW-DF2": [-3.36, -4.58, -4.71, -4.83], "r²SCAN+rVV10": [-3.48, -4.7, -4.83, -4.95], "optB88-vdW": [-3.68, -4.91, -5.03, -5.16], "RPBE": [-0.42, -1.65, -1.77, -1.9]}, "agreement": "The functionals agree on the sign at 300 °C, where they differ by up to 3.26 eV, or 80% of its mean size."}, "AlH(CH3)2": {"reaction": "2 Al3Ti(s) + AlH(CH3)2(g) → 2 TiC(s) + 7 Al(s) + 7/2 H2(g)", "electronic energy, and free energy at 200, 300 and 400 °C with each gas at 1 bar, in eV": {"rev-vdW-DF2": [-0.32, -1.97, -2.21, -2.44], "r²SCAN+rVV10": [-0.2, -1.85, -2.08, -2.32], "optB88-vdW": [-0.2, -1.85, -2.08, -2.32], "RPBE": [0.67, -0.97, -1.21, -1.44]}, "agreement": "The functionals agree on the sign at 300 °C, where they differ by up to 1.00 eV, or 53% of its mean size."}}, "decomposition_in_the_gas": {"method": "Single points in Gaussian bases in our DFT code, on PBE0-D3(BJ) structures, for the single steps that a search with the learned potential OrbMol-v2 found likeliest. Saddles have transition-state theory's rates, and bonds that break without one a ceiling, from rejoining at every collision. The rates are for 10 Pa of the vapour in 100 Pa of N2, and are forward ones alone, so less is lost where the products rejoin. Surfaces, chains and routes of several steps aren't counted, and can be far faster. Against 5 measured rates of silanes' and aluminium alkyls' eliminations at high pressure, the rates were off by a mean factor of 18.1 in ωB97M-V, 19.8 in PBE0-D3(BJ) and 86.0 in r²SCAN-D4. As free-energy barriers, in ωB97M-V, 8 differences between them of over 0.2 eV (0.68 on average) were 29% off, and 100% had the right sign. So ωB97M-V missed our pass mark (tenfold, with differences under 50% off and 85% right in sign). No transition metal's rate was checked, nor the slowing at low pressure. These rates aren't in the simulation.", "TiCpCl3": {"fastest_at_400_°C": "TiCpCl3 → TiCl3 + Cp", "doubts": ["Some of these results are doubtful; see the notes after them."], "log10 of a ceiling on the calculated channels' forward rate per second at 200, 300 and 400 °C": {"ωB97M-V": [-12.3, -6.8, -3.0], "PBE0-D3(BJ)": [-13.6, -7.9, -3.9], "r²SCAN-D4": [-15.0, -9.1, -4.9], "ωB97M(2)": [-17.0, -10.7, -6.3], "CCSD(T)": [-16.8, -10.5, -6.1]}, "notes_on_the_results": {"doubts": ["ωB97M-V's energy of TiCpCl3 → TiCl3 + Cp is 40 kJ/mol below CCSD(T)'s 346 (both electronic), so the main value is unsure."]}}, "AlH(CH3)2": {"fastest_at_400_°C": "AlH(CH3)2 → AlH(CH3) + CH3", "log10 of a ceiling on the calculated channels' forward rate per second at 200, 300 and 400 °C": {"ωB97M-V": [-20.9, -14.0, -9.5], "PBE0-D3(BJ)": [-19.9, -12.5, -7.8], "r²SCAN-D4": [-18.8, -11.5, -6.9], "ωB97M(2)": [-21.1, -13.9, -9.3], "CCSD(T)": [-20.2, -13.2, -8.7]}, "notes_on_the_results": {"doubts": ["The splitting of Al2H2(CH3)4 or Al3H3(CH3)6 isn't counted as decomposition. In ωB97M-V, under 0.1% of the formula units in 10 Pa are single AlH(CH3)2 at 100 °C, and 99.9% at 400 °C. The total lacks their reactions with each other, and the oligomers' own channels."]}}}}, "simulated_growth": {"about": "Simulated every 25 °C. Growth is the metal's atoms a nm² in the last cycle, and counts from 0.15. It's unlimited, as in chemical vapour deposition, if it's over 30 or if a dose of the precursor by itself still deposits over a quarter as much after 200 to 1,900 s of it, on the shared steps, which lack any traps or routes that this cycle's add. That deposit may then still be changing, by tenfold or more. What one reactant deposits otherwise is named at about that share, and etching is a net loss of the metal. Such rates assume an endless supply of gas. Self-limited growth needn't be saturated, since the cycle may clear the residues that stop a reactant by itself. A window is where growth is self-limited, the metal's share of the deposit is within 9 at.% of the film's, the precursor doesn't go on depositing with its residues, and no foreign solid is named. One is named only if it's favoured at the end of every dose (in unlimited growth, of the precursor's), among the elements and the incomplete set of compounds, nearly all binary, that were calculated. The face also has to hold over one atom a nm² of each of its foreign elements, even if only in whole ligands, so a solid may be favoured within a window too. Of several, the one that gains most for each of its atoms is named, though another may be more stable. All four functionals put every checked deposition from a halide, a carbonyl or RuO4 too far uphill, by about half of its enthalpy's mean size, so a lack of growth, or etching, may be false even where they agree.", "doubt": "The precursor's carbon has no sink in the model's main runs, so any that stays shuts the face, and limits the growth by assumption. A lack of deposition by the precursor alone, or a window's upper end, is therefore no sign that it's stable. In the other limit, if its carbon can also become graphite with no barrier, which may be too easy, the precursor alone first goes on depositing at 350 °C in rev-vdW-DF2. Only bare C atoms and chains become graphite, so any other fragments can jam the face, and delay that by over 100 K.", "rev-vdW-DF2": {"outcomes": {"50 to 75 °C": "no growth of Al3Ti, with solid C favoured; the co-reactant by itself, from the clean face, goes on depositing its own metal", "100 to 650 °C": "the cycles deposit an excess of the co-reactant's metal, with solid C favoured; the co-reactant by itself, from the clean face, goes on depositing its own metal"}, "°C": [100, 150, 200, 250, 300, 350, 400], "Ti in a cycle": [0, 0, 0, 0, 0, 0.007, 0], "Al in a cycle": [1.1, 27, 530, 6200, 52000, 1100000, 830], "Ti from the precursor alone, with no sink for its carbon": [0, 0, 0, 0, 0, 0.028, 0], "Ti from the precursor alone, if its residues can form solids, and its carbon graphite, with no barrier": [0, 0, 0, 0, 0, 0.22, 6.1], "atoms from AlH(CH3)2 alone, in one dose after a long exposure of the clean face": [66, 1300, 14000, 100000, 490000, 1200000, 910], "still_changing_in_the_last_cycle": "375 °C", "C left in broken ligands by its first dose": [0, 0, 0.53, 1.9, 6.0, 11, 13], "at_75_°C_where_the_cycles_give_no_growth": {"left_on_each_nm2": {"Al(CH3)*": 8.5, "Al*": 7.0, "Ti(Cp)*": 3.8}}}, "r²SCAN+rVV10": {"outcomes": {"50 to 75 °C": "no growth of Al3Ti, with solid TiC favoured", "100 °C": "no growth of Al3Ti, with solid TiC favoured; the co-reactant by itself, from the clean face, goes on depositing its own metal", "125 to 150 °C": "no growth of Al3Ti, with solid C favoured; the co-reactant by itself, from the clean face, goes on depositing its own metal", "175 to 650 °C": "the cycles deposit an excess of the co-reactant's metal, with solid C favoured; the co-reactant by itself, from the clean face, goes on depositing its own metal"}, "°C": [100, 150, 200, 250, 300, 350, 400], "Ti in a cycle": [0, 0, 0, 0, 0, 0, 0], "Al in a cycle": [0.0054, 0.31, 8.2, 120, 1200, 7800, 33000], "Ti from the precursor alone, with no sink for its carbon": [0, 0, 0, 0, 0, 0, 0.013], "Ti from the precursor alone, if its residues can form solids, and its carbon graphite, with no barrier": [0, 0, 0, 0, 0, 0.01, 1.2], "atoms from AlH(CH3)2 alone, in one dose after a long exposure of the clean face": [0.19, 5.1, 250, 3000, 1000, 5600, 8000], "still_changing_in_the_last_cycle": "250 and 400 °C", "C left in broken ligands by its first dose": [0, 0, 0, 1.1, 2.3, 7.0], "at_150_°C_where_the_cycles_give_no_growth": {"left_on_each_nm2": {"Al(CH3)*": 8.5, "Ti(Cp)*": 3.8, "Al*": 3.2, "C*": 0.11}}}, "optB88-vdW": {"outcomes": {"50 °C": "no growth of Al3Ti, with solid TiC favoured; the co-reactant by itself, from the clean face, goes on depositing its own metal", "75 °C": "no growth of Al3Ti, with solid Al4C3 favoured; the co-reactant by itself, from the clean face, goes on depositing its own metal", "100 to 650 °C": "the cycles deposit an excess of the co-reactant's metal, with solid C favoured; the co-reactant by itself, from the clean face, goes on depositing its own metal"}, "°C": [100, 150, 200, 250, 300, 350, 400], "Ti in a cycle": [0, 0, 0, 0, 0, 0, 0], "Al in a cycle": [1.1, 28, 530, 5500, 42000, 100000, 5000], "Ti from the precursor alone, with no sink for its carbon": [0, 0, 0, 0, 0.0059, 0.009, 0], "Ti from the precursor alone, if its residues can form solids, and its carbon graphite, with no barrier": [0, 0, 0, 0, 0.01, 0.25, 6.7], "atoms from AlH(CH3)2 alone, in one dose after a long exposure of the clean face": [120, 2200, 20000, 100000, 280000, 20000, 9400], "still_changing_in_the_last_cycle": "350 to 375 °C", "C left in broken ligands by its first dose": [0, 0.0061, 0.47, 0.91, 3.7, 9.8, 14], "at_75_°C_where_the_cycles_give_no_growth": {"left_on_each_nm2": {"Al*": 13, "Al(CH3)*": 8.5, "Ti(Cp)*": 3.8}}}, "RPBE": {"outcomes": {"50 to 75 °C": "the cycles deposit an excess of the co-reactant's metal, with solid Al4C3 favoured; the co-reactant by itself, from the clean face, goes on depositing its own metal", "100 °C": "the cycles deposit an excess of the co-reactant's metal; the co-reactant by itself, from the clean face, goes on depositing its own metal", "125 to 250 °C": "the cycles deposit an excess of the co-reactant's metal, with solid Al4C3 favoured; the co-reactant by itself, from the clean face, goes on depositing its own metal", "275 to 650 °C": "the cycles deposit an excess of the co-reactant's metal, with solid C favoured; the co-reactant by itself, from the clean face, goes on depositing its own metal"}, "°C": [100, 150, 200, 250, 300, 350, 400], "Ti in a cycle": [0, 0, 0, 0, 0, 0, 0], "Al in a cycle": [530, 3100, 11000, 21000, 24000, 24000, 25000], "Ti from the precursor alone, with no sink for its carbon": [0, 0, 0, 0, 0, 0, 0], "Ti from the precursor alone, if its residues can form solids, and its carbon graphite, with no barrier": [0, 0, 0, 0, 0, 0, 0], "atoms from AlH(CH3)2 alone, in one dose after a long exposure of the clean face": [530, 3100, 11000, 21000, 24000, 24000, 25000], "C left in broken ligands by its first dose": [0, 0, 0, 0, 0, 0, 0]}, "rev-vdW-DF2, if every adsorbate crowds every other": {"50 °C": "no growth of Al3Ti, with solid TiC favoured; the co-reactant by itself, from the clean face, goes on depositing its own metal", "75 to 175 °C": "no growth of Al3Ti, with solid C favoured; the co-reactant by itself, from the clean face, goes on depositing its own metal", "200 to 650 °C": "the cycles deposit an excess of the co-reactant's metal, with solid C favoured; the co-reactant by itself, from the clean face, goes on depositing its own metal"}, "rev-vdW-DF2, if a metal atom can join or leave the film with one halogen, as at a kink": {"50 to 75 °C": "no growth of Al3Ti, with solid C favoured; the co-reactant by itself, from the clean face, goes on depositing its own metal", "100 to 650 °C": "the cycles deposit an excess of the co-reactant's metal, with solid C favoured; the co-reactant by itself, from the clean face, goes on depositing its own metal"}}, "one_simulated_cycle": {"about": "Cycle 87 of rev-vdW-DF2's simulation at 400 °C, on each nm². Only the largest amounts are given.", "doses": [{"dose": "TiCpCl3", "gases_given_off_less_taken_up": {"CH3(g)": 1.2, "Al(CH3)3(g)": 0.026}, "left_after_its_purge": {"Al*": 9.4, "CCC*": 5.4, "Al(CH3)*": 3.1}, "change_in_solids": {"Al(s)": 1.3}}, {"dose": "AlH(CH3)2", "gases_given_off_less_taken_up": {"AlH(CH3)2(g)": -1400, "CH3(g)": 1100, "H2(g)": 720, "Al(CH3)3(g)": 610, "AlH2(CH3)(g)": 4.9, "C2H2(g)": 0.03, "[AlH(CH3)2]2(g)": -0.024}, "left_after_its_purge": {"Al*": 9.4, "CCC*": 5.4, "Al(CH3)*": 4.4}, "change_in_solids": {"Al(s)": 830}}]}, "simulated_window_up_to_400_°C": {"rev-vdW-DF2": "none", "r²SCAN+rVV10": "none", "optB88-vdW": "none", "RPBE": "none", "agreement": "No functional has one.", "rev-vdW-DF2, if every adsorbate crowds every other": "none", "rev-vdW-DF2, if a metal atom can join or leave the film with one halogen, as at a kink": "none"}}